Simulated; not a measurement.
{"formula": "C22H20F12HgN4P2", "space_group": "P-1", "property": "relaxed structure and formation energy", "method": {"name": "r²SCAN+rVV10", "program": "dft", "known_error": "On molecular and organic crystals with hydrogen in our tests, none with a Hubbard U, it put 14 formation energies 0.1 eV per atom below their measured enthalpies, and made volumes 5% too small, on average. Its competing phases and elements may have used any of our builds. Put on one zero, their energies agreed within 0.13 meV per atom in nine of ten, but about one magnetic run in fifty ended in another state."}, "notes": ["The values with spin–orbit coupling rest on a further run, with no atom moved. All the others leave it out.", "The hull is built from a list of measured and predicted phases of these elements, in the same method. Most of those were relaxed by a learned potential and then loosely by DFT, which in a few left the potential's cell as it was.", "The formation energy leaves out zero-point energy, which matters with so much hydrogen.", "The cohesive energy is relative to free atoms, and not to free molecules.", "An organic compound can lie far above the hull and still keep, since its bonds change only over high barriers.", "The groups are judged by their atoms' distances, and leave out bonds to metals.", "A label such as N1 counts that element's sites, in the structure's order.", "Our list of phases has no other structure of this formula, so none was compared.", "In a crystal of molecules, the gap in r²SCAN+rVV10 was typically 35 to 45% narrower than by G₀W₀ in our tests."], "structure": {"cell": {"a": 8.283, "b": 9.363, "c": 9.555, "alpha": 62.85, "beta": 63.55, "gamma": 72.7}, "sites": [["N", "2i", 0.1995, 0.9922, 0.2115], ["N", "2i", 0.289, 0.1729, 0.9599], ["H", "2i", 0.027, 0.0689, 0.5647], ["H", "2i", 0.0506, 0.5113, 0.8311], ["H", "2i", 0.1822, 0.8113, 0.4458], ["H", "2i", 0.2203, 0.1332, 0.6424], ["H", "2i", 0.2373, 0.4276, 0.2155], ["H", "2i", 0.3053, 0.5947, 0.316], ["H", "2i", 0.3558, 0.0403, 0.3116], ["H", "2i", 0.3817, 0.3757, 0.7481], ["H", "2i", 0.4256, 0.1988, 0.7064], ["H", "2i", 0.4738, 0.2698, -0.0126], ["Hg", "1a", 0, 0, 0], ["C", "2i", 0.0249, 0.4415, 0.7802], ["C", "2i", 0.0498, 0.747, 0.3362], ["C", "2i", 0.0965, 0.8678, 0.3703], ["C", "2i", 0.1184, 0.2276, 0.677], ["C", "2i", 0.1379, 0.5253, 0.244], ["C", "2i", 0.1548, 0.3185, 0.7393], ["C", "2i", 0.1785, 0.0558, 0.0616], ["C", "2i", 0.1764, 0.62, 0.3003], ["C", "2i", 0.3244, 0.2702, 0.778], ["C", "2i", 0.3218, 0.0702, 0.2043], ["C", "2i", 0.3789, 0.1835, 0.0453], ["P", "2i", 0.3489, 0.7401, 0.7149], ["F", "2i", 0.131, 0.7466, 0.7816], ["F", "2i", 0.3375, 0.9157, 0.5653], ["F", "2i", 0.3225, 0.8287, 0.8371], ["F", "2i", 0.3591, 0.5655, 0.8632], ["F", "2i", 0.375, 0.6535, 0.5916], ["F", "2i", 0.435, 0.2625, 0.3526]], "relaxed_in": "r²SCAN+rVV10", "before_relaxation": {"source": "a measured one from the Crystallography Open Database", "space_group": "P-1", "cell": {"a": 8.451, "b": 9.533, "c": 9.622, "alpha": 62.08, "beta": 64.55, "gamma": 72.36}, "sites": [["N", "2i", 0.1954, 0.9923, 0.2114], ["N", "2i", 0.2772, 0.1715, 0.964], ["H", "2i", 0.0141, 0.0864, 0.5655], ["H", "2i", 0.0412, 0.5077, 0.8143], ["H", "2i", 0.1704, 0.8047, 0.4443], ["H", "2i", 0.2011, 0.1473, 0.6464], ["H", "2i", 0.2262, 0.4425, 0.2248], ["H", "2i", 0.2895, 0.601, 0.3172], ["H", "2i", 0.3482, 0.0457, 0.295], ["H", "2i", 0.3601, 0.3675, 0.7495], ["H", "2i", 0.3987, 0.2087, 0.7165], ["H", "2i", 0.453, 0.2503, 0.0062], ["Hg", "1a", 0, 0, 0], ["C", "2i", 0.0181, 0.4435, 0.7753], ["C", "2i", 0.0542, 0.7494, 0.3326], ["C", "2i", 0.0965, 0.863, 0.3723], ["C", "2i", 0.1118, 0.2258, 0.679], ["C", "2i", 0.141, 0.528, 0.2469], ["C", "2i", 0.1456, 0.3196, 0.7403], ["C", "2i", 0.1694, 0.0559, 0.0632], ["C", "2i", 0.1797, 0.6226, 0.3015], ["C", "2i", 0.3103, 0.2706, 0.782], ["C", "2i", 0.3123, 0.068, 0.205], ["C", "2i", 0.3687, 0.1803, 0.0488], ["P", "2i", 0.3507, 0.74, 0.7201], ["F", "2i", 0.1455, 0.7299, 0.7922], ["F", "2i", 0.3192, 0.9111, 0.579], ["F", "2i", 0.3198, 0.8251, 0.8401], ["F", "2i", 0.3803, 0.5697, 0.8579], ["F", "2i", 0.38, 0.6559, 0.5977], ["F", "2i", 0.4452, 0.2463, 0.3529]]}}, "values": {"formation_energy_eV_per_atom": -0.69, "energy_above_hull_meV_per_atom": 183, "cohesive_energy_eV_per_atom": 4.85, "band_gap_eV": 3.96, "gap_is_direct": false, "least_direct_gap_eV": 3.98, "density_g_per_cm3": 2.35, "volume_Å3_per_atom": 9.61, "magnetic_order": "none", "formation_energy_with_spin_orbit_eV_per_atom": -0.691, "band_gap_with_spin_orbit_eV": 3.9, "least_direct_gap_with_spin_orbit_eV": 3.92, "covalent_groups_of_non_metals_per_formula_unit": {"C22H20N4": 1, "PF6": 2}, "dimensions_of_bonding": 0, "is_polar": false, "nearest_neighbours_Å": {"H–C": 1.08, "N–C": 1.35, "C–C": 1.36, "P–F": 1.61, "Hg–C": 2.08}, "neighbours": {"N1 and N2": "3 C at 1.35 to 1.49 Å", "H1, H2, H3, H4, H5, H6, H7, H8, H9 and H10": "1 C at 1.08 to 1.09 Å", "Hg": "4 C (2 at 2.08 and 2 at 2.75 Å, the nearest two 180° apart) [HgC₄, flat, with angles of 89, 91 and 180°; 4 more C at 3.06 to 3.12 Å]", "C1, C5 and C8": "1 H at 1.08 to 1.09 Å and 2 C at 1.39 Å (C–C–C 120°)", "C2 and C6": "3 C at 1.39 to 1.50 Å", "C3 and C9": "2 H at 1.09 Å (109° apart), 1 N at 1.48 to 1.49 Å and 1 C at 1.50 Å (N–C–C 112°)", "C4": "1 H at 1.08 Å, 2 C at 1.39 Å (C–C–C 121°) and 1 Hg at 2.75 Å", "C7": "2 N at 1.35 Å (106° apart) and 1 Hg at 2.08 Å", "C10 and C11": "1 H at 1.08 Å, 1 C at 1.36 Å and 1 N at 1.37 to 1.38 Å (C–C–N 107°)", "P": "6 F (2 at 1.61, 3 at 1.62 and 1 at 1.63 Å)", "F1, F2, F3, F4, F5 and F6": "1 P at 1.61 to 1.63 Å"}, "shortest_distances_of_other_pairs_Å": {"Hg–F": 2.86, "N–Hg": 3.07}, "lowest_mixture_of_other_formulas": [{"formula": "C", "share_of_atoms": 0.336}, {"formula": "PNH3F5", "space_group": "P2_1/c", "share_of_atoms": 0.328, "formation_energy_eV_per_atom": -1.989, "structure_is_from": "the Materials Project"}, {"formula": "NH4F", "space_group": "P-43m", "share_of_atoms": 0.197, "formation_energy_eV_per_atom": -0.962, "structure_is_from": "our own calculations"}, {"formula": "CH4", "space_group": "I-43m", "share_of_atoms": 0.123, "formation_energy_eV_per_atom": -0.258, "structure_is_from": "the Materials Project"}, {"formula": "Hg", "share_of_atoms": 0.016}], "energy_above_that_mixture_meV_per_atom": 183}, "measured": ["Measured at 150 K: a = 8.451 Å, b = 9.533 Å, c = 9.622 Å, α = 62.08°, β = 64.55° and γ = 72.36° (Baker et al., Organometallics, 2009; COD 4068946). The relaxed volume is 4.4% smaller. In the measured cell, the relaxed fractional coordinates put every atom but H within 0.19 Å of its measured place, and every H within 0.25 Å. A measured place of H is often rough, above all where it was found with X-rays, which hardly see H and put it too near the atom that it is bonded to."], "notes_on_the_results": {"notes": ["DFT reaches this structure both by itself and after a learned potential has taken the relaxation's first steps. No distortion of lower symmetry was looked for, except any that an order of spins or orbitals brings, so the crystal may be unstable against one.", "The strongest bonds, judged by their lengths, form separate HgC₂₂N₄H₂₀ and PF₆ groups, and the shortest contact between those is H–F at 2.11 Å. Between atoms other than H it is Hg–F at 2.86 Å.", "The formation energy is relative to N₂ molecules, H₂ molecules, solid Hg, graphite, black P (measured enthalpies usually start from red P or else from white P, which lies higher) and F₂ molecules.", "The NH₄F in the mixture lies 11 meV per atom below a measured form, which is in space group P6_3mc (COD 2107259).", "No moments survive from a start with parallel spins.", "The band gap is indirect, from the zone-boundary point k = (0, 0.5, 0.5) to the zone-boundary point k = (0.5, 0.5, 0). The least direct gap lies at the zone-boundary point k = (0.5, 0, 0). Here k is in the reciprocal axes of the conventional cell."]}, "run_times": {"relaxation_and_ground_state": ["The learned potential PET-MAD, first guess at the structure, which DFT may not use (61 atoms): 72 s on 4 vCPUs (AMD EPYC).", "r²SCAN+rVV10 single point, 3 runs (61 atoms): from 11 s (12 k-points) to 38 s (3×3×3 k-mesh, spin-polarised) on 16 vCPUs (Intel Xeon), summing to 84 s.", "r²SCAN+rVV10 relaxation, 4 runs (61 atoms): from 20 s (12 k-points, 5 steps) to 93 s (3×3×3 k-mesh, 15 steps) on 16 vCPUs (Intel Xeon), summing to 3.2 min.", "r²SCAN+rVV10 single point with band energies, 3 runs (61 atoms, 3×3×3 k-mesh): from 27 s (bands at 15 k-points) to 62 s (bands at 97 k-points) on 16 vCPUs (Intel Xeon), summing to 2.1 min.", "r²SCAN+rVV10+SOC single point with band energies (61 atoms, 12 k-points, bands at 12 k-points): 40 s on 16 vCPUs (Intel Xeon).", "Together these used 2.0 vCPU-hours."]}}